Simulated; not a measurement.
{"formula": "K2Na2TeS", "space_group": "P4mm", "property": "band gap", "method": {"name": "HSE06, without phonons or spin–orbit coupling, but for the values that name the coupling", "program": "dft", "known_error": "In our tests on 150 semiconductors to which it gave 1 to 4 eV, HSE06 missed the measured gap by 0.3 eV on average, and was up to about 1 eV too narrow in ionic ones."}, "notes": ["The change that spin–orbit coupling makes to the gap is from HSE06 made self-consistent with it.", "In our tests on 16 gaps under 4 eV, HSE06 with the coupling was 0.2 eV narrower than measured on average, and it can be 1 eV narrower in an ionic crystal."], "values": {"band_gap_eV": 2.85, "gap_type": "direct", "valence_top_at": "Γ", "conduction_bottom_at": "Γ", "least_direct_gap_eV": 2.85, "band_gap_with_spin_orbit_eV": 2.61, "least_direct_gap_with_spin_orbit_eV": 2.61}, "structure": {"cell": {"a": 4.772, "c": 7.825}, "sites": [["K", "1a", 0, 0, 0], ["K", "1b", 0.5, 0.5, 0.2908], ["Na", "2c", 0.5, 0, 0.681], ["Te", "1a", 0, 0, 0.4362], ["S", "1b", 0.5, 0.5, 0.8785]], "relaxed_in": "r²SCAN+rVV10", "starting_structure": "a calculated one from the Open Quantum Materials Database"}, "ground_state": {"method": "r²SCAN+rVV10", "program": "dft", "energy_above_hull_meV_per_atom": 36, "band_gap_eV": 2.52, "band_gap_with_spin_orbit_eV": 2.3, "magnetic_order": "none"}, "run_times": {"this_property": ["HSE06 single point with band energies (6 atoms, 75 k-points, bands at 3 k-points): 8 s on 16 vCPUs (Intel Xeon).", "HSE06 single point (6 atoms, 32 k-points): 10 s on 16 vCPUs (Intel Xeon).", "HSE06+SOC single point (6 atoms, 32 k-points): 48 s on 16 vCPUs (Intel Xeon).", "Together these used 18 vCPU-minutes."]}}